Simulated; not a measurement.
{"formula": "Mg2CoIn8", "space_group": "P4/mmm", "property": "Bader charges", "method": {"name": "r²SCAN, with Bader's analysis of the density", "program": "our DFT code", "known_error": "In our tests on over 100 crystals, our DFT code's and VASP's mean charges of an element differed by 0.01 e in the median, and by about 0.3 e at most, in perchlorates, where our DFT code's match a calculation with all the electrons."}, "notes": ["Sites are numbered by element in the order of the structure's list, and are given only where an element's atoms differ by 0.05 e or more.", "A Bader charge is not an oxidation state: in a salt it's usually smaller, and in an alloy it also counts how the atoms share the space.", "Our own script averages the atoms' charges, and gives any maximum of the density on a bond between two like atoms of a non-metal or metalloid to those atoms.", "Electrons between the atoms, as in an electride, count as an atom's unless the density has a maximum there.", "The remaining notes are on the crystal's structure and ground state.", "r²SCAN puts the magnetic metals Cr, Fe and Co too low in energy beside many of their compounds, so one that has been made can seem unstable, most of all where that element is among its competing phases.", "r²SCAN can give a metal moments that are too large, or that the real one lacks, and can choose the wrong order."], "values": {"mean_charges_e": {"Mg": 1.46, "Co": -0.43, "In": -0.31}, "charges_of_unlike_sites_e": {"In1": -0.37, "In2": -0.71, "In3": -0.09}, "mean_basin_volumes_Å3": {"Mg": 8.2, "Co": 15.8, "In": 27.2}}, "structure": {"cell": {"a": 4.475, "c": 12.478}, "sites": [["Mg", "2g", 0, 0, 0.3067], ["Co", "1a", 0, 0, 0], ["In", "2e", 0, 0.5, 0.5], ["In", "2h", 0.5, 0.5, 0.3059], ["In", "4i", 0, 0.5, 0.1198]], "relaxed_in": "r²SCAN", "starting_structure": "a calculated one from the Alexandria database"}, "ground_state": {"method": "r²SCAN", "program": "our DFT code", "energy_above_hull_meV_per_atom": 50, "magnetic_order": "antiferromagnetic"}, "run_times": {"this_property": ["Our DFT code, r²SCAN single point with Bader charges (22 atoms, 192 k-points, spin-polarised): 41 s on 16 vCPUs (AMD EPYC)."]}}